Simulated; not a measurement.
{"formula": "YPd7Cu5", "space_group": "Imm2", "property": "orbital make-up of the electronic states", "method": {"name": "r²SCAN, with Löwdin's projections of the states", "program": "our DFT code", "known_error": "In our tests on 61 crystals, our DFT code and VASP agreed within 0.05 eV on a centre and 1 point on a share nine times in ten, but another choice of orbitals often changes a share by 10 to 60% of itself, and typically moves a centre by 0.1 eV, or by 0.3 for an early metal's d and 0.7 for a metal's p."}, "notes": ["Our DFT code projects the states on free atoms' orbitals, made orthogonal by Löwdin's method, and our own script averages over energy, so counts and shares are approximate.", "A shell's centre is the mean energy of the middle 80% of its filled states, over all its element's atoms, and its marks are the means around their 10% and 90% points. Its count includes its share of the bonds, so a formally empty shell has one too.", "Energies are from the Fermi level, and states are counted down to −12 eV, or −17 for Y 4d. A shell may have gaps between its marks, so its centre is a mean and needn't be a level. Weight in a distant band can pull a mark far out, and the centre too.", "Densities of states are of both spins, and are converged to about 5%, except beside narrow peaks and in dips. Those at the Fermi level are averaged over about 0.1 eV, so beside a steep edge they take in its tail.", "The rest of the states lies in shells that aren't named, such as most elements' outer s, or in no orbital, as between the atoms. Most metals' empty p shells aren't projected on, so their neighbours' counts and shares take in part of that weight.", "The d shell of Y is wide enough to take in part of the neighbours' states, so its weight in the filled states and at the Fermi level can be too high."], "structure": {"cell": {"a": 4.96, "b": 8.661, "c": 8.813}, "sites": [["Y", "2a", 0, 0, 0], ["Pd", "2a", 0, 0, 0.3452], ["Pd", "2a", 0, 0, 0.6517], ["Pd", "2b", 0, 0.5, 0.7223], ["Pd", "4d", 0, 0.2967, 0.4915], ["Pd", "4d", 0, 0.3436, 0.9981], ["Cu", "2b", 0, 0.5, 0.2639], ["Cu", "8e", 0.2494, 0.2535, 0.2453]], "relaxed_in": "r²SCAN", "starting_structure": "a calculated one from the Alexandria database"}, "values": {"filled_shells": {"Y 4d": {"electrons_per_atom": 1.8, "centre_eV": -2.96, "lower_mark_eV": -5.1, "upper_mark_eV": -0.8}, "Pd 4d": {"electrons_per_atom": 9.4, "centre_eV": -2.62, "lower_mark_eV": -4.5, "upper_mark_eV": -0.8}, "Cu 3d": {"electrons_per_atom": 9.8, "centre_eV": -2.55, "lower_mark_eV": -4.1, "upper_mark_eV": -1.1}}, "states_at_the_fermi_level_per_eV_per_atom": 0.27, "mean_states_per_eV_per_atom_in_ranges_from_the_fermi_level": {"−1.5 to 0 eV": 1.56, "−0.3 to 0 eV": 0.33, "0 to 0.3 eV": 0.3, "0 to 1.5 eV": 0.32}, "shares_at_the_fermi_level_percent": {"Pd 4d": 42, "Cu 3d": 12, "Y 4d": 8, "the rest": 37}, "states_at_the_fermi_level_per_eV_per_atom_of_its_element": {"Y 4d": 0.27, "Pd 4d": 0.21, "Cu 3d": 0.088}}, "ground_state": {"method": "r²SCAN", "program": "our DFT code", "energy_above_hull_meV_per_atom": 14, "magnetic_order": "none"}, "notes_on_the_results": {"notes": ["Within 1.5 eV of the Fermi level the density of states, per eV and atom and averaged over about 0.1 eV, is highest (2.42) at −1.35 eV. Within 1.5 eV of the Fermi level it is lowest (0.27) at −0.05 eV."]}, "run_times": {"this_property": ["Our DFT code, r²SCAN single point with density of states (13 atoms, 8×8×8 k-mesh, 15×15×15 k-mesh for the density of states): 2.5 min on 16 vCPUs (AMD EPYC)."]}}